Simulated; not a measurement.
{"property": "hyperfine couplings of a paramagnetic defect, as ESR and ENDOR would see them", "host": "4H-SiC", "formula": "SiC", "defect": "an interstitial Ag", "symbol": "Ag_i", "charge": 0, "spin_S": "1/2", "method": "Every coupling is calculated by DFT, and not measured, in the plane-wave PAW program VASP 6.6.1 (a patched build), with the tensors as in Szász, Hornos, Marsman and Gali (Phys. Rev. B 88, 075202). Each is under its method's name: the screened hybrid HSE06; DD-PBE0, an unscreened hybrid with a share of 1/ε∞ = 0.151 of exact exchange (with ε∞ from r²SCAN in our DFT code); the meta-GGA r²SCAN; or the GGA PBEsol. With less exact exchange a trapped carrier tends to spread further. The cell has 160 sites, on r²SCAN's lattice from our DFT code, with the Γ point alone, a cutoff of 400 eV and the PAW files Ag_sv_GW, C and Si_GW. The starting structure and the spin came from an earlier search over sites, shapes and spins, in r²SCAN and HSE06 in our DFT code. HSE06 relaxed it at that spin, aiming at forces under 0.05 eV/Å. Each method was then made self-consistent at that one structure and spin, from HSE06's orbitals. To show the one k-point's error, which is probably smaller in the hybrids, PBEsol was also run on a 2×2×2 Monkhorst–Pack mesh. The contact term includes VASP's perturbative term for the core's polarisation at Ag and C, which VASP finds with a GGA's potential in every method. It leaves out the frozen core's polarisation at Si. The calculation is scalar-relativistic, with no spin–orbit coupling, and so has no g shift and no orbital term. It has no vibrations either. Nuclear spins, moments and abundances are from EasySpin's table, after Stone (IAEA INDC(NDS)-0658 and 0650).", "lab_check": "For transition-metal guests' own nuclei, the method missed its check against 28 measured couplings: HSE06's median error in a coupling's size was 39%, with 8 within 30%. DD-PBE0's was 39%, r²SCAN's 51% and PBEsol's 48%. Even the 16 d³ and d⁵ ions of V to Fe, which have little orbital moment, were all too small in size in HSE06, by 30 to 57%. The 5 d⁷ and d⁸ ions of Co, Ni and Cu, whose orbital term is left out, were all too large, by 15 to 216%. For nuclei other than transition-metal guests' own, the method passed its check against 73 measured couplings of 45 centres: HSE06's median error in a coupling's size was 7%, with 65 within 30%. DD-PBE0's was 7%, r²SCAN's 10% and PBEsol's 19%. HSE06's median error in 16 measured quadrupole couplings' sizes was 8%, and 58 of 71 centres had the point group of their source's model. Signs weren't checked, and many of the measured values were read from abstracts or from others' tables. Another 8 measured centres have no finished calculation.", "known_error": "In tests in HSE06 on a few centres, the largest coupling of the atom with the most spin changed by up to 7% in a cell twice as large (5 centres, in SiC, AlN, Si₃N₄ and HfO₂), by up to 3% with a higher cutoff and finer grids (9 centres), and by under 1% when relaxed further (10). In the first two of those tests, weaker couplings changed by up to 11% and 6%. All of those were at the Γ point. For five more centres in smaller cells of InGaZnO₄, In₂O₃ and ZnO, three of them at a mean-value point, the higher cutoff and finer grids changed none by over 4%. In narrower gaps the spin reaches further, and the errors are larger: for Se⁺ in Si, in PBEsol, 512 sites on a mesh changed the nearest Si's coupling by about 20%, and a weaker one by over a factor of two. Each PAW file was tested on a few small radicals or free ions, against all-electron X2C in PySCF in the same functional, with the coupling's operator by our own code. Each isotope below has VASP's error in a for the worst test with s-like spin, and for the worst with pure p or d spin, whose a comes from polarisation alone, where there was such a test. Those errors are percentages of the all-electron HSE06 value, and a positive one lies on the side away from zero. With p or d spin, much of r²SCAN's and PBEsol's difference from HSE06 in a is this error in the core's treatment, so b and the atoms' spins compare the functionals more fairly. The field gradients weren't tested in that way. Quadrupole couplings of B, Zn, Ga, Ge and In may be somewhat off. Searching 47 defects again, with three times the random moves, found a state that was over 0.1 eV lower at 5 of their 154 stable charges (3%), all in oxides.", "definitions": "Couplings are for H = S·A·I, with the state's whole spin S, and include the sign of the isotope's magnetic moment. The isotropic part a is the contact term. The axial part b is half of the dipolar principal value of largest size, so an axial tensor has a + 2b along its axis and a − b across it. At g = 2, 28.0 MHz splits a line by 1 mT. Vzz is the electric field gradient's principal value of largest size, and η is |Vxx − Vyy|/|Vzz|. In the methods other than HSE06, b and Vzz are from the principal values whose axes lie nearest to HSE06's. An atom's spin is the net spin, in electrons, of all the space that is nearer to it than to any other atom, so a vacancy's is shared among its neighbours. The parts by angular momentum are those within its PAW sphere, which misses much of a diffuse orbital and can take in some of a neighbour's. Places are in Å from the defect's middle. They and the axes are in the Cartesian frame of the primitive cell below. A small v is a vacancy.", "notes": ["In the search this charge was never the lowest, at any Fermi level in the gap, so it would be seen only out of equilibrium, as after light or irradiation."], "structure_in_HSE06": {"in_words": "One Ag lies between the sites, with 5 C at 2.00 to 2.44 Å and 5 Si at 2.15 to 2.46 Å. Of the host's other atoms, these have drawn together: Si–Si from 3.08 to 2.55 Å, Si–Si from 3.08 to 2.55 Å and Si–Si from 3.08 to 2.44 Å. Of the host's other atoms, these have drawn apart: Si–C from 1.90 to 3.34 Å.", "atoms_as_element_x_y_z_spin": ["Ag 0.00 0.00 0.00 0.02", "C 0.01 1.20 1.60 0.05", "Si 0.01 1.27 -1.74 0.33", "C -1.64 0.21 -1.60 0.04", "C 1.64 0.21 -1.61 0.04", "Si -1.60 -1.59 -0.90 0.01", "Si 1.61 -1.59 -0.89 0.01", "C -1.55 -1.53 1.08 0.00", "C 1.56 -1.53 1.08 0.00", "Si -1.58 0.29 1.85 0.00", "Si 1.59 0.29 1.86 0.00"]}, "spin_on_all_atoms_by_element": {"HSE06": {"Ag": 0.02, "C": 0.4, "Si": 0.59}, "DD-PBE0": {"Ag": 0.02, "C": 0.4, "Si": 0.58}, "r²SCAN": {"Ag": 0.01, "C": 0.4, "Si": 0.58}, "PBEsol": {"Ag": 0.02, "C": 0.42, "Si": 0.56}, "PBEsol on the mesh": {"Ag": 0.02, "C": 0.42, "Si": 0.56}}, "isotopes": {"¹⁰⁷Ag": {"I": "1/2", "γ/2π_MHz/T": -1.731, "natural_abundance_percent": 51.839, "tests_on_radicals": {"with pure d spin": {"all_electron_a_in_HSE06_MHz": 108, "VASP's_error_percent": {"HSE06": 2}}, "with s-like spin": {"all_electron_a_in_HSE06_MHz": -1759, "VASP's_error_percent": {"HSE06": 1, "r²SCAN": 1, "PBEsol": 0}}, "VASP's_error_in_b_in_HSE06_percent": 1}}, "²⁹Si": {"I": "1/2", "γ/2π_MHz/T": -8.465, "natural_abundance_percent": 4.6832, "tests_on_radicals": {"with s-like spin": {"all_electron_a_in_HSE06_MHz": -416, "VASP's_error_percent": {"HSE06": 1, "r²SCAN": -5, "PBEsol": 2}}, "with pure p spin": {"all_electron_a_in_HSE06_MHz": -145, "VASP's_error_percent": {"HSE06": 3, "r²SCAN": -15, "PBEsol": 8}}, "VASP's_error_in_b_in_HSE06_percent": -1}}, "¹³C": {"I": "1/2", "γ/2π_MHz/T": 10.708, "natural_abundance_percent": 1.07, "tests_on_radicals": {"with s-like spin": {"all_electron_a_in_HSE06_MHz": 288, "VASP's_error_percent": {"HSE06": 1, "r²SCAN": 9, "PBEsol": 5}}, "with pure p spin": {"all_electron_a_in_HSE06_MHz": 83.2, "VASP's_error_percent": {"HSE06": 5, "r²SCAN": 40, "PBEsol": 19}}, "VASP's_error_in_b_in_HSE06_percent": 3}}}, "about_the_shells": "No symmetry was imposed on the runs. The approximate point group has those of the crystal's operations that keep the nearby atoms within 0.07 Å (0.2 Å in a flexible network, if its bonds match), and the main spins and their couplings within 15%, in HSE06 or on a mesh if one was run. Spins and tensors are averaged over it, since the supercell and its k-point often have less symmetry than the defect. Where they split like nuclei by more than that, the group found is too low. A shell is the nuclei of one element that lie about as far from the defect's middle and whose principal values match within about 5% of the largest, by symmetry or by chance. Its values are their mean, and its place, neighbours and axis are those of one of them. Only the defect's own atoms, those with the most spin and the most strongly coupled are given, and none that lies nearly as close to the defect's image in the next cell. The values are for one frozen structure, whose spin can be gathered on fewer atoms than ESR finds. A real centre that hops or tunnels between like distortions shows their average, and one on another of the host's sites may differ.", "approximate_point_group": "Cs", "shells": [{"nucleus": "¹⁰⁷Ag", "count": 1, "role": "the defect's own", "place_Å": "0.00 0.00 0.00", "from_the_nearest_atom_with_the_most_spin_Å": 2.15, "neighbours": "5 C at 2.00 to 2.44 Å and 5 Si at 2.15 to 2.46 Å", "spin_on_each_atom": {"HSE06": 0.016, "DD-PBE0": 0.017, "r²SCAN": 0.015, "PBEsol": 0.019, "PBEsol on the mesh": 0.02}, "spin_in_its_sphere_in_HSE06": {"s": -0.001, "p": 0.005, "d": 0.008}, "isotropic_a_MHz": {"HSE06": 9.22, "DD-PBE0": 8.74, "r²SCAN": 11.4, "PBEsol": 6.02, "PBEsol on the mesh": 4.56}, "core's_part_of_a_in_HSE06_MHz": 0.55, "axial_b_MHz": {"HSE06": -3.61, "DD-PBE0": -3.63, "r²SCAN": -3.39, "PBEsol": -3.77, "PBEsol on the mesh": -3.87}, "principal_values_in_HSE06_MHz": [13.9, 11.7, 1.99], "axis_of_b_in_HSE06": "0.00 0.15 0.99"}, {"nucleus": "²⁹Si", "count": 1, "role": "the one with the most spin in HSE06", "place_Å": "0.01 1.27 -1.74", "neighbours": "3 C at 1.79 to 1.96 Å, 1 Ag at 2.15 Å and 3 Si at 2.44 to 2.55 Å", "spin_on_each_atom": {"HSE06": 0.332, "DD-PBE0": 0.316, "r²SCAN": 0.329, "PBEsol": 0.273, "PBEsol on the mesh": 0.274}, "spin_in_its_sphere_in_HSE06": {"s": 0.044, "p": 0.131, "d": 0.016}, "isotropic_a_MHz": {"HSE06": -397, "DD-PBE0": -380, "r²SCAN": -399, "PBEsol": -348, "PBEsol on the mesh": -325}, "axial_b_MHz": {"HSE06": -45.9, "DD-PBE0": -43.3, "r²SCAN": -44.4, "PBEsol": -36.5, "PBEsol on the mesh": -37.5}, "principal_values_in_HSE06_MHz": [-489, -351, -351], "axis_of_b_in_HSE06": "0.00 0.09 1.00"}, {"nucleus": "¹³C", "count": 1, "place_Å": "0.01 3.06 -1.57", "from_the_nearest_atom_with_the_most_spin_Å": 1.79, "neighbours": "4 Si at 1.79 to 1.91 Å", "spin_on_each_atom": {"HSE06": 0.04, "DD-PBE0": 0.039, "r²SCAN": 0.039, "PBEsol": 0.037, "PBEsol on the mesh": 0.037}, "spin_in_its_sphere_in_HSE06": {"s": 0.005, "p": 0.015}, "isotropic_a_MHz": {"HSE06": 33.5, "DD-PBE0": 33.0, "r²SCAN": 37.8, "PBEsol": 31.3, "PBEsol on the mesh": 28.5}, "core's_part_of_a_in_HSE06_MHz": -2.42, "axial_b_MHz": {"HSE06": 3.64, "DD-PBE0": 3.52, "r²SCAN": 3.69, "PBEsol": 3.11, "PBEsol on the mesh": 3.2}, "principal_values_in_HSE06_MHz": [40.8, 30.0, 29.8], "axis_of_b_in_HSE06": "0.00 0.76 0.64"}, {"nucleus": "¹³C", "count": 2, "place_Å": "-1.64 0.21 -1.60", "from_the_nearest_atom_with_the_most_spin_Å": 1.96, "neighbours": "4 Si at 1.87 to 1.96 Å and 1 Ag at 2.30 Å", "spin_on_each_atom": {"HSE06": 0.039, "DD-PBE0": 0.039, "r²SCAN": 0.039, "PBEsol": 0.038, "PBEsol on the mesh": 0.037}, "spin_in_its_sphere_in_HSE06": {"s": 0.004, "p": 0.015}, "isotropic_a_MHz": {"HSE06": 26.5, "DD-PBE0": 25.9, "r²SCAN": 31.6, "PBEsol": 24.2, "PBEsol on the mesh": 22.5}, "core's_part_of_a_in_HSE06_MHz": -2.57, "axial_b_MHz": {"HSE06": 3.59, "DD-PBE0": 3.51, "r²SCAN": 3.62, "PBEsol": 3.17, "PBEsol on the mesh": 3.13}, "principal_values_in_HSE06_MHz": [33.6, 22.9, 22.8], "axis_of_b_in_HSE06": "0.66 0.48 -0.57"}, {"nucleus": "²⁹Si", "count": 2, "place_Å": "-1.55 0.24 -3.47", "from_the_nearest_atom_with_the_most_spin_Å": 2.55, "neighbours": "4 C at 1.87 to 1.90 Å and 1 Si at 2.55 Å", "spin_on_each_atom": {"HSE06": 0.039, "DD-PBE0": 0.038, "r²SCAN": 0.037, "PBEsol": 0.036, "PBEsol on the mesh": 0.036}, "spin_in_its_sphere_in_HSE06": {"s": 0.003, "p": -0.001, "d": 0.011}, "isotropic_a_MHz": {"HSE06": -30.1, "DD-PBE0": -30.2, "r²SCAN": -26.9, "PBEsol": -30.3, "PBEsol on the mesh": -26.3}, "axial_b_MHz": {"HSE06": -0.43, "DD-PBE0": -0.54, "r²SCAN": -0.23, "PBEsol": -0.82, "PBEsol on the mesh": -0.81}, "principal_values_in_HSE06_MHz": [-31.0, -29.8, -29.6], "axis_of_b_in_HSE06": "0.90 0.24 0.37"}, {"nucleus": "²⁹Si", "count": 1, "place_Å": "0.01 2.98 -3.48", "from_the_nearest_atom_with_the_most_spin_Å": 2.44, "neighbours": "4 C at 1.85 to 1.91 Å and 1 Si at 2.44 Å", "spin_on_each_atom": {"HSE06": 0.046, "DD-PBE0": 0.045, "r²SCAN": 0.043, "PBEsol": 0.043, "PBEsol on the mesh": 0.042}, "spin_in_its_sphere_in_HSE06": {"s": 0.003, "p": -0.001, "d": 0.016}, "isotropic_a_MHz": {"HSE06": -24.4, "DD-PBE0": -25.0, "r²SCAN": -20.9, "PBEsol": -26.4, "PBEsol on the mesh": -21.6}, "axial_b_MHz": {"HSE06": -0.65, "DD-PBE0": -0.78, "r²SCAN": -0.46, "PBEsol": -1.08, "PBEsol on the mesh": -1.1}, "principal_values_in_HSE06_MHz": [-25.7, -23.8, -23.7], "axis_of_b_in_HSE06": "0.00 0.83 -0.56"}, {"nucleus": "¹³C", "count": 2, "place_Å": "-1.55 2.05 -4.04", "from_the_nearest_atom_with_the_most_spin_Å": 2.88, "neighbours": "4 Si at 1.88 to 1.90 Å", "spin_on_each_atom": {"HSE06": 0.036, "DD-PBE0": 0.035, "r²SCAN": 0.036, "PBEsol": 0.034, "PBEsol on the mesh": 0.034}, "spin_in_its_sphere_in_HSE06": {"s": 0.003, "p": 0.013}, "isotropic_a_MHz": {"HSE06": 15.7, "DD-PBE0": 14.8, "r²SCAN": 20.1, "PBEsol": 12.5, "PBEsol on the mesh": 12.3}, "core's_part_of_a_in_HSE06_MHz": -2.29, "axial_b_MHz": {"HSE06": 3.03, "DD-PBE0": 2.96, "r²SCAN": 3.16, "PBEsol": 2.75, "PBEsol on the mesh": 2.81}, "principal_values_in_HSE06_MHz": [21.8, 12.9, 12.5], "axis_of_b_in_HSE06": "0.69 -0.34 0.64"}, {"nucleus": "¹³C", "count": 1, "place_Å": "0.01 1.20 1.60", "from_the_nearest_atom_with_the_most_spin_Å": 3.34, "neighbours": "3 Si at 1.77 to 1.85 Å and 1 Ag at 2.00 Å", "spin_on_each_atom": {"HSE06": 0.054, "DD-PBE0": 0.057, "r²SCAN": 0.056, "PBEsol": 0.066, "PBEsol on the mesh": 0.064}, "spin_in_its_sphere_in_HSE06": {"s": 0.002, "p": 0.032}, "isotropic_a_MHz": {"HSE06": 6.85, "DD-PBE0": 6.01, "r²SCAN": 9.31, "PBEsol": 5.33, "PBEsol on the mesh": 6.22}, "core's_part_of_a_in_HSE06_MHz": -6.89, "axial_b_MHz": {"HSE06": 5.9, "DD-PBE0": 6.2, "r²SCAN": 6.22, "PBEsol": 6.79, "PBEsol on the mesh": 6.58}, "principal_values_in_HSE06_MHz": [18.6, 0.96, 0.94], "axis_of_b_in_HSE06": "0.00 0.03 1.00"}], "agreement_between_methods": {"about": "Each is against HSE06. The overlap is 1 − Σ|s − s′|/Σ(|s| + |s′|) over all atoms, and is 1 where their spins are the same. The counts and the mean are over the shells above that have a principal value of 5 MHz or more in HSE06, and the mean is of the changes' sizes, in the principal value whose axis lies nearest to that of HSE06's largest.", "DD-PBE0": {"overlap_of_the_atoms'_spins": 0.98, "shells_with_the_same_sign_of_a": "8 of 8", "same_strongest_shell": true, "mean_change_in_the_largest_principal_value_percent": 3}, "r²SCAN": {"overlap_of_the_atoms'_spins": 0.99, "shells_with_the_same_sign_of_a": "8 of 8", "same_strongest_shell": true, "mean_change_in_the_largest_principal_value_percent": 13}, "PBEsol": {"overlap_of_the_atoms'_spins": 0.92, "shells_with_the_same_sign_of_a": "8 of 8", "same_strongest_shell": true, "mean_change_in_the_largest_principal_value_percent": 11}}, "host_crystal": {"space_group": "P6_3mc", "primitive_cell_Å": ["3.0779 0.0000 0.0000", "-1.5390 2.6655 0.0000", "0.0000 0.0000 10.0772"], "supercell_matrix": [[0, 4, 0], [2, -1, -1], [-5, -2, 0]], "nearest_image_Å": 12.3}, "run_times": ["a rough start in PBEsol or PBEsol+U, an HSE06 relaxation, and the couplings in HSE06 and then in the three other methods, and in PBEsol on a mesh, in VASP (161 atoms): 6,146 s on 16 vCPUs (AMD EPYC)."]}